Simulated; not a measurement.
{"formula": "LiMg2OsH7", "space_group": "P6_3/mmc", "property": "Mössbauer parameters", "of": {"nucleus": "189Os"}, "method": {"name": "r²SCAN", "program": "dft", "known_error": "These runs use's own PAW data, which differ from the ground state's."}, "notes": ["The parameters are for atoms at rest. Velocities are for the γ ray of 36.2 keV. The coupling is eQVzz, for the ground level's tabulated quadrupole moment Q of +860 mb (Stone, IAEA, INDC(NDS)-0833, 2021).", "The isomer shift is against a source of ¹⁸⁹Ir, from the density at the nucleus by a straight line that is fitted to the measured shifts of 5 sites. So few sites, none of them in an alloy, make the known error itself unsure, and three of them are complex ions, which we calculated in salts of our own choice. We haven't compared this nucleus's calculated couplings with measured ones.", "Spin–orbit coupling is left out, which can move the gradients at and beside Os. In our tests it moved some heavy elements' by next to nothing, and Bi's in Bi₂Se₃ by over half.", "The remaining notes are on the crystal's structure and ground state.", "The gap in r²SCAN is typically 20 to 30% too narrow, by our tests.", "With spin–orbit coupling a gap in r²SCAN is usually too narrow, so it needn't be nearer the real one than the gap without."], "values": {"sites": {"Os": {"isomer_shift_mm_per_s": 0.06, "quadrupole_coupling_mm_per_s": -0.16, "Vzz_1e21_V_per_m2": -0.23, "asymmetry": 0, "Vzz_axis": "along c"}}}, "structure": {"cell": {"a": 4.696, "c": 10.666}, "sites": [["Li", "2b", 0, 0, 0.25], ["Mg", "4f", "1/3", "2/3", 0.0761], ["Os", "2a", 0, 0, 0], ["H", "2c", "1/3", "2/3", 0.25], ["H", "12k", 0.1656, 0.3312, 0.5963]], "relaxed_in": "r²SCAN", "starting_structure": "a calculated one from the Materials Project"}, "ground_state": {"method": "r²SCAN", "program": "dft", "energy_above_hull_meV_per_atom": 0, "magnetic_order": "none"}, "notes_on_the_results": {"notes": ["By Löwdin's projections in the DFT code, Os's d orbitals hold 7.66 electrons, and dxy + dx²−y² − (dxz + dyz)/2 − dz² is +0.05, with z along the axis of Vzz. These counts move charge from anions to cations, so they compare only between sites with like neighbours, and to about 0.03 electron. A positive imbalance makes Vzz more positive, but uneven p orbitals, which aren't counted, often outweigh it."]}, "run_times": {"this_property": ["r²SCAN single point with electric field gradients (22 atoms, 256 k-points): 19 s on 4 vCPUs (Intel Xeon).", "r²SCAN single point (22 atoms, 256 k-points): 18 s on 4 vCPUs (Intel Xeon).", "Together these used 2.5 vCPU-minutes."]}}